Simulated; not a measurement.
{"material": "amorphous Al₆₈Mg₃₂ oxide", "nominal_atomic_percent": {"Al": 29.06, "Mg": 13.68, "O": 57.26}, "how_its_cells_were_made": "The learned potential PET-MAD-S 1.6 cooled 6 melts of about 102 atoms (starting temperature 3000 to 3300 K) at 65 to 72 K/ps, with its pressure corrected to DFT's, to 45% of their starting temperature, and then to 300 K in a few ps. VASP, in r²SCAN+rVV10 without spin, then relaxed each glass's atoms and volume at 0 K. Springs kept the hot anions from pairing. So fast a quench leaves more disorder than a real glass has, and the composition may really crystallise or unmix.", "cell": "Number 4 of 6. One cell's values scatter about the glass's.", "atoms_in_the_cell": {"Al": 30, "Mg": 14, "O": 59}, "structure": {"method": "A learned potential's quench, last relaxed in r²SCAN+rVV10 by our DFT code.", "cubic_cell_side_angstrom": 10.301, "positions_angstrom": {"Al": [[8.53, 0.97, 1.43], [3.25, 9.83, 0.2], [9.2, 3.82, 10.2], [8.15, 1.44, 9.1], [0.57, 8.13, 6.37], [6.09, 9.6, 4.49], [3.71, 6.65, 8.58], [4.51, 1.91, 5.65], [4.05, 1.58, 2.29], [0.18, 9.36, 1.32], [0.19, 0.22, 7.25], [4.55, 8.5, 2.32], [4.52, 3.93, 0.65], [9.22, 2.93, 3.95], [9.79, 5.51, 5.37], [9.45, 5.7, 2.52], [2.59, 4.61, 6.3], [5.5, 0.5, 8.29], [6.79, 5.66, 9.45], [8.11, 8.92, 9.22], [1.41, 1.85, 0.55], [2.19, 9.17, 3.96], [5.35, 8.44, 9.55], [7.03, 3.32, 1.66], [4.82, 6.9, 4.69], [0.96, 8.17, 9.19], [9.2, 6.18, 8.07], [5.45, 4.95, 6.77], [2.03, 4.48, 9.45], [7.47, 8.52, 1.83]], "Mg": [[6.81, 7.92, 6.64], [7.86, 0.51, 6.25], [1.63, 3.93, 2.41], [1.92, 6.48, 4.18], [9.31, 8.85, 4.15], [10.3, 3.32, 7.14], [6.71, 5.84, 2.32], [3.34, 9.33, 6.56], [2.72, 2.09, 8.0], [4.48, 4.28, 3.53], [1.68, 1.78, 5.03], [2.64, 6.78, 1.34], [6.6, 2.58, 4.34], [7.53, 3.32, 7.11]], "O": [[9.73, 8.52, 10.09], [5.68, 3.4, 5.94], [9.09, 4.91, 6.84], [2.34, 6.21, 9.7], [4.18, 0.9, 7.19], [8.75, 9.65, 2.23], [9.07, 4.74, 4.01], [6.05, 6.3, 5.83], [7.59, 9.09, 5.2], [7.83, 0.14, 10.27], [4.84, 10.23, 9.81], [6.41, 4.14, 3.15], [0.01, 0.89, 1.01], [4.86, 8.59, 5.27], [3.05, 2.94, 5.99], [6.54, 4.63, 8.08], [2.81, 0.23, 4.85], [5.4, 6.68, 9.07], [5.32, 2.48, 1.34], [4.2, 8.08, 0.65], [1.16, 5.04, 5.38], [1.59, 4.12, 7.83], [3.68, 8.35, 8.3], [6.96, 8.04, 0.21], [3.69, 10.18, 2.0], [10.13, 9.72, 5.75], [8.73, 4.43, 1.55], [0.45, 6.98, 7.87], [9.85, 7.21, 5.19], [3.63, 5.54, 4.76], [6.12, 9.37, 2.72], [8.29, 7.05, 2.48], [0.92, 5.85, 2.45], [0.72, 9.11, 3.01], [8.92, 0.14, 8.03], [8.01, 2.47, 0.37], [0.6, 2.7, 3.7], [9.13, 2.86, 8.6], [3.81, 5.44, 7.31], [4.44, 2.31, 3.84], [0.78, 3.59, 0.19], [6.03, 0.89, 5.22], [3.5, 4.82, 1.83], [0.98, 1.68, 6.92], [8.49, 2.4, 5.52], [6.18, 4.78, 0.61], [2.07, 8.05, 5.45], [5.4, 6.98, 3.03], [8.11, 7.51, 8.03], [8.64, 5.41, 9.54], [2.52, 2.29, 1.81], [3.05, 7.84, 3.1], [8.03, 2.07, 2.84], [1.74, 8.78, 0.42], [3.54, 3.59, 9.56], [6.79, 1.63, 7.97], [1.25, 9.26, 7.8], [2.32, 0.94, 9.69], [6.38, 9.24, 8.13]]}}, "density": {"method": "The volume that VASP's r²SCAN+rVV10 gave after the learned potential's quench.", "known_error": "It was 4% from the measured density (root mean square) in 45 oxide glasses and dense films.", "g_per_cm3": 3.18}, "thermal_conductivity": {"method": "Calculated by the harmonic theory of Allen and Feldman, in r²SCAN+rVV10 without spin, by our plane-wave PAW DFT code. That relaxed the cell's atoms again at its volume, to 0.003 eV/Å, and found its force constants by perturbation theory, at 500 eV and Γ. They were interpolated to 4×4×4 wavevectors, with the long-ranged forces of the Born charges. A mode's diffusivity sums its couplings to the others by the heat flux, and we gave that sum's delta function a Gaussian's standard deviation of 1.4 meV, which is four spacings of the lower half of the modes. The modes have Bose–Einstein statistics, and the structure is frozen at every temperature. Anharmonicity, the long free paths of sound waves, any electrons' heat and a film's interfaces are left out.", "known_error": "It usually reads low, and it failed its check on films. For about 55 bulk oxide glasses at room temperature, it gave a median 0.8 of the measured value, and 0.65 to 1.1 for eight in ten. About a quarter of those were measured as diffusivities, which we multiplied by our own heat capacities. For 19 oxide and nitride films the median was 0.8 too, but that range was 0.5 to 1.6, and it predicted the changes between one laboratory's films no better than assuming none. In–Zn and In–Ga–Zn oxides read 0.45 to 0.75, and no oxide of Hf or Zr could be checked. Other temperatures are nearly unchecked, and the cold values can be much lower still, as Si₃N₄'s was at 100 K.", "at_300_k_w_per_m_k": 1.56, "along_x_y_and_z_at_300_k_w_per_m_k": [1.58, 1.55, 1.56], "by_temperature_w_per_m_k": {"100 K": 0.587, "150 K": 0.947, "200 K": 1.22, "250 K": 1.42, "300 K": 1.56, "400 K": 1.74, "500 K": 1.85, "600 K": 1.91}}, "dielectric_response": {"method": "Perturbation theory in r²SCAN+rVV10 by our DFT code, on a shifted 2×2×2 mesh, with the ions' part from the harmonic modes at Γ. One soft mode can dominate that part in a cell.", "known_error": "These weren't themselves checked against measurements. In 356 oxide cells both constants were a median 2% above those of a method in VASP, whose static constant erred by about 25% against measured oxides. That one was 1.6 to 1.8 times too high for five of nine films with much La or Zr, and only 0.4 to 0.6 of the four highest measured constants, those of Nb₂O₅, SrTa₂O₆, LaLuO₃ and a bismuth borate.", "electronic_dielectric_constant": 2.86, "static_dielectric_constant": 9.92, "mean_born_charges_e": {"Al": 2.7, "Mg": 2.04, "O": -1.86}}, "run_times": ["r²SCAN+rVV10 relaxation, perturbation theory with a field and Allen–Feldman sums in our DFT code (103 atoms): 441 s on 16 vCPUs (AMD EPYC)."]}